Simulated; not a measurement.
{"formula": "Sr6P3N", "space_group": "R-3", "property": "spin–orbit splittings at the band edges", "method": {"name": "r²SCAN with spin–orbit coupling", "program": "dft", "known_error": "In our tests on 11 semiconductors with no atom heavier than tellurium, r²SCAN's split-off energies were typically 5% under the measured ones (in Carrier and Wei, arXiv:cond-mat/0403409), while its gaps are usually too narrow, and its spin splittings have had only one test against measurement (Sakano et al., arXiv:1205.3005)."}, "notes": ["The bands, and so the gap, were made self-consistent with spin–orbit coupling, with no atom moved.", "The crystal has an inversion, which with time reversal keeps every level twofold, so no band's spins are split.", "Coordinates of k are in the reciprocal axes of the conventional cell.", "The remaining notes are on the crystal's structure and ground state.", "The gap in r²SCAN+rVV10 is typically 20 to 30% too narrow, by our tests."], "values": {"r²SCAN_gap_without_the_coupling_eV": 1.18, "r²SCAN_gap_with_the_coupling_eV": 1.18, "valence_top_at": "zone-boundary point k = (0.5, 0.5, 0)", "conduction_bottom_at": "Γ", "valence_spin_splitting_meV": 0, "valence_spin_splitting_coefficient_α_eV_Å": 0, "conduction_spin_splitting_meV": 0, "conduction_spin_splitting_coefficient_α_eV_Å": 0}, "structure": {"cell": {"a": 12.554, "c": 13.721}, "sites": [["Sr", "18f", 0.0308, 0.1982, 0.4008], ["Sr", "18f", 0.0307, 0.186, 0.8943], ["P", "18f", 0.0477, 0.2708, 0.1898], ["N", "3a", 0, 0, 0], ["N", "3b", 0, 0, 0.5]], "relaxed_in": "r²SCAN+rVV10", "starting_structure": "a calculated one from the Open Quantum Materials Database"}, "ground_state": {"method": "r²SCAN+rVV10", "program": "dft", "energy_above_hull_meV_per_atom": 55, "magnetic_order": "none"}, "notes_on_the_results": {"notes": ["Without the coupling, neither edge is a threefold level that lies clear of the other bands, so no split-off energy is given."]}, "run_times": {"this_property": ["r²SCAN single point (20 atoms, 3×3×3 k-mesh): 17 s on 4 vCPUs (AMD EPYC).", "r²SCAN single point (20 atoms, 81 k-points): 8 s on 16 vCPUs (AMD EPYC).", "r²SCAN single point with band energies, 2 runs (20 atoms, 3×3×3 k-mesh): 13 s (bands at 40 k-points) and 14 s (bands at 31 k-points) on 16 vCPUs (AMD EPYC).", "r²SCAN+SOC single point with band energies (20 atoms, 3×3×3 k-mesh, with a search for the band edges over many further k-points): 17 s on 16 vCPUs (AMD EPYC).", "Together these used 15 vCPU-minutes."]}}